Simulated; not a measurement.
{"formula": "Ca3In", "space_group": "P6_3/mmc", "property": "optical response and colour of a metal", "method": {"name": "r²SCAN", "program": "dft", "known_error": "In our tests on 21 metals, its reflectance near 633 nm missed the measured one by 4 percentage points in the median, but by 19 to 28 in copper, TiN and AuAl₂, and in an earlier test by 38 in VN."}, "notes": ["The spectrum is that of independent particles, without local fields or spin–orbit coupling. The free electrons' damping isn't calculated, but taken as 0.1 eV. The transitions between bands are smeared by 0.1 eV, and their lifetimes, which would smooth peaks and dips, are left out.", "A reflectance is a flat surface's at normal incidence, and the colour is that of its mirror reflection in daylight. They and ε are means over polarisations. The film is free-standing and has that mean ε, and the sunlight is AM1.5G. The sphere is far smaller than the wavelength, and a value for a range is a mean over photon energy.", "These are the figures of the magnetic order that is given, and can change much with that order. The plasma energy and colour can be far off if the moments are false.", "The lowest plasmon is taken as the first energy at which ε₁ rises through zero with an ε₂ under 2, or under 5 if that zero is sharp. The strongest peak of energy loss can lie far higher. Over 8 eV ε₁ often grazes zero, so the plasmon can be many eV wide, and another zero could have counted. Its energy hasn't been tested against measurement."], "caution": "The crystal's structure or ground state is in some doubt; see the notes after the results.", "structure": {"cell": {"a": 5.583, "c": 10.104}, "sites": [["Ca", "2b", 0, 0, 0.25], ["Ca", "4f", "1/3", "2/3", 0.574], ["In", "2c", "1/3", "2/3", 0.25]], "relaxed_in": "r²SCAN", "starting_structure": "a calculated one from the Alexandria database"}, "values": {"unscreened_plasma_energy_of_free_electrons_eV": 1.53, "polarisation_of_plasmon_and_onset": "none, as they are those of the mean ε", "lowest_plasmon_eV": 9.97, "interband_onset_eV": null, "reflectance_percent": {"450 nm": 48, "550 nm": 57, "633 nm": 56, "650 nm": 58}, "permittivity_at_633_nm": {"ε1": -4.9, "ε2": 14}, "interband_ε2": {"0.5 eV": 7.6, "0.75 eV": 21, "1 eV": 35, "1.25 eV": 31, "1.5 eV": 27, "2 eV": 14, "3 eV": 6.3, "5 eV": 3.6}, "plasmonic_quality_−ε1/ε2_at_633_nm": 0.34, "colour_CIELAB": {"L*": 80, "a*": -3, "b*": 8, "C*": 9}, "sunlight_absorbed_by_an_opaque_piece_percent": 45, "daylight_through_a_10_nm_film_percent": 35, "width_of_hyperbolic_range_eV": 0.0, "absorption_of_a_small_sphere_in_water_um2_per_um3": {"400 to 700 nm": 30, "700 to 1350 nm": 4.9}, "mean_interband_ε2_from_800_to_2500_nm": 26}, "ground_state": {"method": "r²SCAN", "program": "dft", "energy_above_hull_meV_per_atom": 29, "magnetic_order": "ferromagnetic", "kind_of_order_is_decided_in_this_method": false}, "notes_on_the_results": {"notes": ["The mean ε₁ first rises through zero at 0.25 eV, but with an ε₂ of 17 that is too damped to count as a plasmon. The lowest zero that is sharp, or has little loss, is the plasmon at 9.97 eV.", "Up to 8 eV, the mean ε₂ of the transitions between bands has a local peak of 36 at 1.1 eV. It is already over 1 at 0.3 eV, the lowest energy that is looked at, so no onset is given. A clear window, in which it stays under 1 just above the plasmon, is looked for only where the plasmon lies under 5 eV.", "At 633 nm, depending on the polarisation, it reflects 55% across c and 59% along c, a contrast of 4 points.", "The absorption of a small sphere of it in water has no strong, clear peak between 0.5 and 5 eV, but rises to 125 μm² per μm³ by 5 eV. The sphere's plasmon needs ε₁ near −3.5 and a small ε₂.", "From 4.17 eV to 4.33 eV, ε₁ is negative for one polarisation and positive for another, and that is the widest of several such stretches. But to count as hyperbolic it has to be larger in size than ε₂ in both, and no such range is 0.05 eV wide. Within that stretch it comes nearest at 4.28 eV, where ε is −1.4 + 4.2i across c and 0.09 + 4.9i along c.", "The remaining notes are on the crystal's structure and ground state.", "The magnetic order is undecided, since a rougher run with opposed spins, which are slight within the atomic spheres, ended near or below parallel spins and wasn't followed up. DFT often gives a metal weak moments that the real one lacks, so this one's may not be real."]}, "run_times": {"this_property": ["r²SCAN single point with independent-particle optics (8 atoms, 405 k-points, 147 bands, k·p interpolation between the k-points, spin-polarised): 1.8 min on 4 vCPUs (Intel Xeon)."]}}